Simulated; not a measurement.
{"formula": "Rb2MnSnTe4", "space_group": "Fddd", "property": "electric field gradients and quadrupole couplings", "method": {"name": "r²SCAN+rVV10", "program": "dft", "known_error": "In our tests on 74 crystals, none a known magnet or with a U, 83 quadrupole couplings lay typically 10% from the measured ones, but small ones can be far off, and in four salts with nearly degenerate d orbitals Fe's Mössbauer splittings were mostly 1.6 to 3 times too large."}, "notes": ["The gradients are for atoms at rest. Vzz is the tensor's principal value of largest size. A coupling is the size of eQVzz/h, for the isotope's tabulated quadrupole moment Q (Stone, IAEA, INDC(NDS)-0833, 2021).", "Spin–orbit coupling is left out, which can move the gradients at and beside Sn and Te. In our tests it moved some heavy elements' by next to nothing, and Bi's in Bi₂Se₃ by over half.", "The gradients are those of the magnetic state, whose order, uneven filling of the orbitals or slight distortion can give a site a gradient or an asymmetry that the structure's symmetry forbids. Where it makes a site's atoms differ, the largest is given. An NQR line leaves out the hyperfine field of that order, which would split it.", "The remaining notes are on the crystal's structure and ground state.", "Without a U, the gap in r²SCAN+rVV10 of a compound with moments on an open d shell can be several times too narrow.", "With spin–orbit coupling a gap in r²SCAN+rVV10 is usually too narrow, so it needn't be nearer the real one than the gap without.", "r²SCAN+rVV10 can choose the wrong magnetic order, or give one to a crystal that really has none."], "caution": "Some of these results are doubtful; see the notes after them.", "structure": {"origin_choice": 2, "cell": {"a": 6.675, "b": 14.839, "c": 25.094}, "sites": [["Rb", "16g", 0.125, 0.125, 0.4396], ["Mn", "8a", 0.125, 0.125, 0.125], ["Sn", "8b", 0.125, 0.125, 0.625], ["Te", "32h", 0.1275, 0.2716, 0.3121]], "relaxed_in": "r²SCAN+rVV10", "starting_structure": "a calculated one, made by putting other elements into a structure from the Materials Project or the Crystallography Open Database and relaxing it with the learned potential PET-OMat"}, "values": {"sites": {"Rb": {"Vzz_1e21_V_per_m2": -1.99, "asymmetry": 0.85, "isotope": "87Rb", "quadrupole_coupling_size_MHz": 6.43, "highest_NQR_line_MHz": 3.59}, "Mn": {"Vzz_1e21_V_per_m2": -0.63, "asymmetry": 0.26, "Vzz_axis": "along c", "isotope": "55Mn", "quadrupole_coupling_size_MHz": 5.01, "highest_NQR_line_MHz": 1.48}, "Sn": {"Vzz_1e21_V_per_m2": -0.88, "asymmetry": 0.42}, "Te": {"Vzz_1e21_V_per_m2": 46.7, "asymmetry": 0.39}}}, "ground_state": {"method": "r²SCAN+rVV10", "program": "dft", "energy_above_hull_meV_per_atom": 27, "magnetic_order": "antiferromagnetic"}, "notes_on_the_results": {"notes": ["By Löwdin's projections, Mn's d orbitals hold 5.40 electrons, and dxy + dx²−y² − (dxz + dyz)/2 − dz² is 0.00, with z along the axis of Vzz. These counts move charge from anions to cations, so they compare only between sites with like neighbours, and to about 0.03 electron. A positive imbalance makes Vzz more positive, but uneven p orbitals, which aren't counted, often outweigh it.", "Where the asymmetry is near 1, Vzz's sign and axis say little.", "The remaining notes are on the crystal's structure and ground state.", "The ground state's band edges weren't searched for again with spin–orbit coupling, so its gap with that may be too wide."]}, "run_times": {"this_property": ["r²SCAN+rVV10 single point with electric field gradients (32 atoms, 48 k-points, spin-polarised): 2.2 min on 16 vCPUs (Intel Xeon).", "r²SCAN+rVV10 single point (32 atoms, 48 k-points, spin-polarised): 3.0 min on 16 vCPUs (Intel Xeon).", "Together these used 83 vCPU-minutes."]}}